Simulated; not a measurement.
{"formula": "LiSr3NbO6", "space_group": "R-3c", "property": "electronic permittivity and Born charges", "method": {"name": "HSE06 perturbation theory, with the ions held, on the structure from r²SCAN", "program": "dft", "known_error": "In our tests of HSE06 on 19 crystals without moments, the electronic permittivity was typically 2% from the measured one, and at worst 35% too low."}, "notes": ["The indices and the reflectance, at normal incidence, hold well below the gap and above the vibrations, and the polarisability is by Clausius and Mossotti's relation. A single permittivity is a mean over directions, and the single index and the reflectance follow from the mean electronic permittivity. The principal indices are listed lowest first, and the birefringence is their spread.", "Tensors have x along a and y in the plane of a and b, and a Born tensor is that of the atom at its site's listed position, with a row for each direction of the field.", "The structure's stability wasn't tested in HSE06.", "The remaining notes are on the crystal's structure and ground state.", "In a wide-gap oxide of Ti, V, Nb, Ta, Mo or W, the gap in r²SCAN is typically 0 to 15% below the measured edge of absorption, by our tests."], "structure": {"cell": {"a": 9.802, "c": 11.17}, "sites": [["Li", "6a", 0, 0, 0.25], ["Sr", "18e", 0.3534, 0, 0.25], ["Nb", "6b", 0, 0, 0], ["O", "36f", 0.0243, 0.1763, 0.3955]], "relaxed_in": "r²SCAN", "starting_structure": "a calculated one from the Materials Project"}, "values": {"electronic_permittivity": 3.64, "refractive_index": 1.91, "principal_refractive_indices": [1.891, 1.917, 1.917], "birefringence": 0.027, "reflectance_below_the_gap": 0.098, "electronic_polarisability_Å3_per_formula_unit": 17.3, "electronic_permittivity_tensor": [[3.68, 0, 0], [0, 3.68, 0], [0, 0, 3.57]], "born_charges_e": [{"site": "Li", "mean": 1.04, "tensor": [[0.77, 0, 0], [0, 0.77, 0], [0, 0, 1.58]]}, {"site": "Sr", "mean": 2.54, "tensor": [[2.56, 0, 0], [0, 2.71, 0.38], [0, 0.35, 2.34]]}, {"site": "Nb", "mean": 6.17, "tensor": [[6.26, 0.1, 0], [-0.1, 6.26, 0], [0, 0, 5.99]]}, {"site": "O", "mean": -2.47, "tensor": [[-2.06, 0.55, -0.4], [0.45, -2.92, 0.89], [-0.41, 0.92, -2.43]]}]}, "ground_state": {"method": "r²SCAN", "program": "dft", "energy_above_hull_meV_per_atom": 0, "magnetic_order": "none"}, "run_times": {"this_property": ["HSE06 single point (22 atoms, 3×3×3 k-mesh): 15 s on 16 vCPUs (AMD EPYC).", "HSE06 DFPT permittivity and Born charges with their ground state (22 atoms, 3×3×3 k-mesh, further k-points of its own for the field's response): 51 s on 32 vCPUs (AMD EPYC).", "Together these used 31 vCPU-minutes."]}}